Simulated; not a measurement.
{"formula": "BiScTe3", "space_group": "R3m", "property": "point defect", "of": {"defect": "Zr on Sc's site"}, "method": {"name": "HSE06 supercell at one k-point, with the atoms held where r²SCAN+rVV10 left them after a search in PBEsol, and corrected for its size", "program": "VASP 6.6.1, with our DFT code for the band gap and the permittivities, our DFT code for the step to the valence-band top, and pydefect 0.10.1 for the correction", "known_error": "Twenty donors' levels were 0.13 eV from measured ones on average, but the eight deeper than 0.1 eV were 0.3 off and the worst 1.2. Any check of this hybrid's levels against measurement, here or in the notes, used r²SCAN's step from the supercell's highest filled level to the valence-band top. None was repeated with the hybrid's own step, which is used here. That step is calculated in our DFT code, and is taken to be the same in VASP."}, "notes": ["Charges from +1 to −3 were calculated, in a supercell of 50 atoms whose images lie 11.2 Å apart. There, at one mean-value k-point, away from Γ, VASP relaxed 19 defect structures with PBEsol, and then, with r²SCAN+rVV10, the best at each charge that the defect held. A relaxation stops, often at its first step in the second functional, once it is predicted to gain under 4 meV more in the first or 8 meV in the second, and that gain is counted. One that runs out of steps may have up to 50 meV left. The size correction (after Kumagai and Oba) uses a static permittivity of 17 to 43 by axis.", "Each charge's spin was chosen at a k-point that splits degenerate levels, and in PBEsol unless another came close there, so a higher one may be the true one. Only the nearest neighbours are listed, so longer bonds may be left out.", "The remaining notes are on the crystal's structure and ground state.", "Without spin–orbit coupling, the gap in r²SCAN+rVV10 of a compound of Pb, Bi or Po can be far wider than the real one, as it is in PbTe and Bi₂Te₃.", "With spin–orbit coupling a gap in r²SCAN+rVV10 is usually too narrow, so it needn't be nearer the real one than the gap without."], "caution": "Some of these results are doubtful; see the notes after them.", "values": {"host_band_gap_eV": 1.29, "stable_charges": null, "transition_levels": [{"charges": "+1/0", "above_valence_band_eV": 0.92, "below_conduction_band_eV": 0.37}, {"charges": "0/-1", "above_valence_band_eV": null, "below_conduction_band_eV": null}]}, "structure": {"cell": {"a": 4.248, "c": 30.965}, "sites": [["Bi", "3a", 0, 0, 0], ["Sc", "3a", 0, 0, 0.2038], ["Te", "3a", 0, 0, 0.3895], ["Te", "3a", 0, 0, 0.5946], ["Te", "3a", 0, 0, 0.8221]], "relaxed_in": "r²SCAN+rVV10", "starting_structure": "a calculated one, made by putting other elements into a structure from the Materials Project or the Crystallography Open Database and relaxing it with the learned potential PET-OMat"}, "ground_state": {"method": "r²SCAN+rVV10", "program": "our DFT code", "energy_above_hull_meV_per_atom": 23, "magnetic_order": "none"}, "notes_on_the_results": {"notes": ["VASP then ran HSE06 on four of the defect's structures and on the perfect cell, with the atoms held. Those are the states that were stable in r²SCAN or might become so, with any other spin that lay lowest in PBEsol but that neither of the two could hold, and the hybrid hasn't tested any other charge. The valence-band top is the perfect cell's highest level, moved by HSE06's own step from its k-point to the true top, and the gap of 1.3 eV is HSE06's by our DFT code. Spin–orbit coupling is left out, and may narrow that gap by up to about 1 eV. The step from the perfect cell's highest filled level to the valence-band top is 0.48 eV, by two HSE06 runs in our DFT code on r²SCAN+rVV10's structures: the perfect supercell at its one k-point, and the crystal's own cell on a k-mesh. Having only one k-point shifts that level, usually downwards through the exact exchange, and counting the step from it cancels that error.", "A carrier is widely spread in the hybrid. In so small a cell its exchange with itself and the size correction then make its level too deep, so that isn't settled.", "A charge of −3 isn't counted, since its last carriers are probably the band's own, which only so small a cell holds near the defect.", "As the Fermi level rises through the gap, the defect's charge seems to go from +1 to 0, then −1, then −3. (+1/0) lies 0.92 eV above the valence-band top and 0.37 eV below the conduction-band bottom. (0/−1) isn't settled, and came out 1.19 eV above the valence-band top and 0.10 eV below the conduction-band bottom. (−1/−3) isn't settled: at a charge of −2, its hole might trap itself in so polar a crystal, and no distortion that would trap it was calculated. The charge of −1 may not be stable at all, since the state at a charge of −2 may lie lower.", "Counting from the valence-band top, the study from r²SCAN+rVV10's energies, in the same gap, has (+1/0) at 0.86 eV.", "At a charge of +1, it has 6 Te at 2.84 to 3.04 Å, where Sc had 6 Te at 2.87 to 3.03 Å. At a charge of 0, with one unpaired electron and 63% of the atoms' spin on one Zr, it has 6 Te at 2.86 to 3.05 Å, where Sc had 6 Te at 2.87 to 3.03 Å. At a charge of −1, with two unpaired electrons and 46% of the atoms' spin on one Zr, it has 6 Te at 2.90 to 3.04 Å, where Sc had 6 Te at 2.87 to 3.03 Å. At a charge of −3, it has 6 Te at 2.89 to 3.02 Å, where Sc had 6 Te at 2.87 to 3.03 Å.", "At a charge of −1 and −3 a carrier has a wide orbital, which in so small a cell gains up to 0.08 eV too much by exchange with itself, so it may be bound that much less.", "Where Zr has a partly filled d or f shell, its levels are less sure, since its structures and spins come from semilocal functionals, and a hybrid too can misplace such a shell. At a charge of −1 the extra electrons spread widely from each of the search's usual starting structures that settled in PBEsol, whose conduction band lies too low. So four distorted starting structures were relaxed again at a k-point where that band lies 0.19 eV higher. None gave a settled structure with those electrons localised in the gap. A DX centre isn't ruled out.", "These further numbers aren't settled. By HSE06's own states, at +1, 0, −1 and −3, (−1/−3) lies 0.01 eV below the conduction-band bottom. The energy of so spread an electron depends on the cell. At its one k-point, the perfect crystal's lowest empty level lies 0.05 eV above the conduction-band bottom, and the electron gains up to 0.08 eV by exchange with itself."]}, "run_times": {"this_property": ["Our DFT code, r²SCAN single point, 2 runs (5 atoms): 5 s (64 k-points) and 17 s (338 k-points) on 4 vCPUs (Intel Xeon).", "Our DFT code, r²SCAN single point with band energies, 5 runs (5 atoms): from 4 s (121 k-points, bands at 4 k-points) to 8 s (64 k-points, bands at 49 k-points) on 4 vCPUs, summing to 30 s.", "Our DFT code, HSE06 single point with band energies (5 atoms, 100 k-points, bands at 3 k-points): 93 s on 16 vCPUs (AMD EPYC).", "Our DFT code, r²SCAN DFPT Γ-point phonons, permittivity and Born charges with their ground state (5 atoms, 169 k-points, further k-points of its own for the field's response): 38 s on 16 vCPUs (AMD EPYC).", "pydefect, finite-size charge corrections, 25 runs: 2 to 3 s each on 4 vCPUs, summing to 61 s.", "Our DFT code, HSE06 single point of the perfect supercell for the step to the valence-band top (50 atoms, 1 k-point): 10 s on 16 vCPUs (Intel Xeon).", "Our DFT code, HSE06 single point with band edges for the step to the valence-band top (5 atoms, 147 k-points): 10 s on 16 vCPUs (Intel Xeon).", "Its runs, timed or not, include those on the perfect crystal, and the semilocal search for the defect's structures."]}}